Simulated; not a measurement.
{"formula": "Cs2Cd3Te4", "space_group": "Ibam", "property": "band gap under pressure", "method": {"name": "r²SCAN+rVV10, from cells of slightly less and more volume with the shape and atoms relaxed, at 0 K", "program": "dft", "known_error": "In our tests of r²SCAN on nine mostly stiff crystals without moments, the gap's dE/d ln V was on average 1.0 eV from the measured one and its dE/dP 7 meV per GPa, though a soft crystal's error per GPa can be many times that."}, "notes": ["The slopes leave out spin–orbit coupling, which can change them.", "The remaining notes are on the crystal's structure and ground state.", "The gap in r²SCAN+rVV10 is typically 20 to 30% too narrow, by our tests.", "With spin–orbit coupling a gap in r²SCAN+rVV10 is usually too narrow, so it needn't be nearer the real one than the gap without."], "caution": "The crystal's structure or ground state is in some doubt; see the notes after the results.", "values": {"gap_slope_with_pressure_meV_per_GPa": 59.4, "gap_slope_with_log_volume_eV": -1.2, "least_direct_gap_slope_with_log_volume_eV": -1.2, "hydrostatic_bulk_modulus_GPa": 20.2}, "structure": {"cell": {"a": 6.716, "b": 13.124, "c": 15.493}, "sites": [["Cs", "8j", 0.2309, 0.3779, 0], ["Cd", "4a", 0, 0, 0.25], ["Cd", "8g", 0, 0.2719, 0.25], ["Te", "16k", 0.2267, 0.8699, 0.3595]], "relaxed_in": "r²SCAN+rVV10", "starting_structure": "a measured one from the Crystallography Open Database"}, "ground_state": {"method": "r²SCAN+rVV10", "program": "dft", "energy_above_hull_meV_per_atom": 0, "band_gap_eV": 2.17, "band_gap_with_spin_orbit_eV": 1.95, "magnetic_order": "none"}, "notes_on_the_results": {"notes": ["With 2% less and more volume (steps of 0.02 in ln V), and the shape and atoms relaxed, the pressure changes by +0.43 and −0.38 GPa, which is a bulk modulus of 20.2 GPa. Each 1% of volume changes a by 0.34%, b by 0.29% and c by 0.37%.", "The r²SCAN+rVV10 gap changes by +23 meV when squeezed and by −25 meV when stretched, so dE/d ln V is −1.20 eV and dE/dP is 59.4 meV per GPa.", "The gap stays direct, so the least direct gap has nearly the same slope.", "The remaining notes are on the crystal's structure and ground state.", "The ground state's band edges weren't searched for again with spin–orbit coupling, so its gap with that may be too wide."]}, "run_times": {"this_property": ["r²SCAN+rVV10 relaxation in a fixed cell, 6 runs (18 atoms, 72 k-points): from 18 s to 59 s (both of those: 3 steps) on 16 vCPUs, summing to 3.4 min.", "r²SCAN+rVV10 single point with band energies, 3 runs (18 atoms, 24 k-points, bands at 40 k-points): 13 to 28 s each on 16 vCPUs, summing to 63 s.", "Together these used 71 vCPU-minutes."]}}